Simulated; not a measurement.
{"formula": "Gd3Y13O24", "space_group": "C2", "property": "piezoelectric response", "method": {"name": "r²SCAN, from the Berry phases and stresses of strained cells, the Born charges and the vibrations at Γ, at 0 K, with those charges from Berry phases, and with the electronic permittivity in HSE06, in its magnetic order", "program": "dft", "known_error": "In our tests of r²SCAN on three crystals like wurtzite, d₃₃ was 2 to 20% from the measured one, and a soft crystal's coefficients, or those whose electrons' and atoms' parts largely cancel, can be much further off; none of those tests was on a magnet."}, "notes": ["Perturbation theory here doesn't take r²SCAN with spin, so the electronic permittivity, on which k² and g rest in part, is HSE06's. In our tests HSE06's electronic permittivity was 5% below the measured one in MnO, and 7 to 25% below PBEsol+U's in four oxides.", "The coefficients are the independent ones of one domain, in Voigt's notation, with x along a and y in the plane of a and b. e is for a held strain, and d for a free crystal.", "The remaining notes are on the crystal's structure and ground state.", "The gap in r²SCAN is typically 20 to 30% too narrow, by our tests.", "r²SCAN can choose the wrong magnetic order, or give one to a crystal that really has none."], "caution": "Some of these results are doubtful; see the notes after them.", "structure": {"cell": {"a": 15.044, "b": 10.648, "c": 10.641, "beta": 134.94}, "sites": [["Gd", "2a", 0, 0, 0], ["Gd", "4c", 0.2178, 0.5314, 0.968], ["Y", "2a", 0, 0.4981, 0], ["Y", "2b", 0, 0.064, 0.5], ["Y", "2b", 0, 0.5648, 0.5], ["Y", "4c", 0.0017, 0.2825, 0.253], ["Y", "4c", 0.0014, 0.7808, 0.251], ["Y", "4c", 0.2179, 0.0319, 0.4684], ["Y", "4c", 0.2495, 0.7822, 0.7164], ["Y", "4c", 0.2497, 0.281, 0.7818], ["O", "4c", 0.0979, 0.411, 0.7054], ["O", "4c", 0.0978, 0.6519, 0.99], ["O", "4c", 0.0983, 0.9116, 0.4887], ["O", "4c", 0.1, 0.1533, 0.2111], ["O", "4c", 0.1281, 0.1422, 0.7789], ["O", "4c", 0.1291, 0.9189, 0.9773], ["O", "4c", 0.1302, 0.423, 0.2818], ["O", "4c", 0.13, 0.6408, 0.4784], ["O", "4c", 0.1387, 0.3776, 0.0193], ["O", "4c", 0.1389, 0.6848, 0.7581], ["O", "4c", 0.1411, 0.1825, 0.5215], ["O", "4c", 0.1432, 0.8797, 0.2647]], "relaxed_in": "r²SCAN", "starting_structure": "a calculated one from the Materials Project"}, "values": {"largest_longitudinal_e_C_per_m2": 0.02, "largest_longitudinal_d_pC_per_N": 0.1, "largest_shear_d_pC_per_N": 0.1, "size_of_hydrostatic_d_pC_per_N": 0.1, "largest_longitudinal_g_mV_m_per_N": 0.8, "largest_thickness_coupling_k2_percent": 0.0, "largest_shear_thickness_coupling_k2_percent": 0.0, "largest_clamped_film_e31f_C_per_m2": 0.01, "largest_harvesting_figure_GPa": 0.0, "e_C_per_m2": {"e14": 0.0, "e16": -0.01, "e21": -0.02, "e22": -0.02, "e23": -0.01, "e25": 0.0, "e34": 0.0, "e36": 0.0}, "d_pC_per_N": {"d14": 0.0, "d16": -0.1, "d21": -0.1, "d22": -0.1, "d23": 0.0, "d25": 0.0, "d34": -0.1, "d36": 0.0}, "elastic_constants_GPa": {"C11": 238, "C12": 111, "C13": 92.5, "C22": 219, "C23": 112, "C33": 239, "C44": 73.3, "C55": 53.8, "C66": 71.8, "C15": 0.3, "C25": 0.1, "C35": 0.3, "C46": -0.1}}, "ground_state": {"method": "r²SCAN", "program": "dft", "energy_above_hull_meV_per_atom": 1, "magnetic_order": "ferrimagnetic", "kind_of_order_is_decided_in_this_method": false}, "notes_on_the_results": {"notes": ["The longitudinal e is largest in size along b, at −0.02 C/m². Of that, 0.00 comes from the electrons with the atoms held, and −0.02 from the atoms' shifts.", "A plate's most nearly longitudinal thickness vibration has a coupling k² of under 0.1%, however the plate is cut. A shear thickness vibration's k² is under 0.1% in any cut.", "In a film that its substrate holds in the plane, the transverse coefficient e₃₁,f, which is the charge on its faces for a stretch in the plane, is up to 0.01 C/m² in size, with the film's normal along b. The harvesting figure e₃₁,f²/ε is under 0.1 GPa.", "In size, the largest longitudinal d is 0.1 pC/N, along (x, y, z) = (0.42, 0.91, −0.04). The largest voltage coefficient g of a plate with electrodes on its faces, which is d over the free crystal's permittivity, both along its normal, is 0.8 mV m/N, along (x, y, z) = (0.43, 0.90, −0.04). The largest shear coefficient of any cut is 0.1 pC/N in size, with the field along a, and the shear in a plane that contains the field. The hydrostatic coefficient, which is the polarisation that an equal pressure on all sides gives, is 0.1 pC/N in size. For a field along the polar axis, in whichever sense gives the larger result, the least of the three principal strain coefficients is 0.0 pC/N. That is no further from zero than its error of 0.8 pC/N, so its sign isn't settled.", "No total e here reaches 0.1 C/m², and two programs' values can differ by 0.02 C/m², so e and the figures that follow from it are rough.", "A comparison in PBEsol, on the crystal relaxed again, gave no result. The electrons settled in another magnetic state. That relaxation, and any run in PBEsol with phonons or Berry phases, count in this record's times, but not in its values.", "The remaining notes are on the crystal's structure and ground state.", "The magnetic order is undecided, since the lowest states are too close to rank with confidence."]}, "run_times": {"this_property": ["r²SCAN finite-difference Γ-point phonons with their ground state (40 atoms, 24 k-points, spin-polarised): 83 min on 16 vCPUs (AMD EPYC).", "r²SCAN single point with Berry-phase polarisation, 130 runs (40 atoms, 3×3×3 k-mesh, spin-polarised): 4.0 to 14 min each on 16 vCPUs, summing to 12 h.", "HSE06 single point (40 atoms, 4 k-points, spin-polarised): 74 s on 16 vCPUs (AMD EPYC).", "HSE06 DFPT permittivity and Born charges with their ground state (40 atoms, 4 k-points, spin-polarised): 16 min on 32 vCPUs (AMD EPYC).", "PBEsol single point, 2 runs (40 atoms, spin-polarised): 36 s (24 k-points) and 53 s (4×4×4 k-mesh) on 16 vCPUs (AMD EPYC).", "PBEsol relaxation (40 atoms, 24 k-points, spin-polarised, 6 steps): 59 s on 16 vCPUs (AMD EPYC).", "PBEsol single point with band energies, 3 runs (40 atoms, 4×4×4 k-mesh, spin-polarised): from 92 s (bands at 17 k-points) to 2.4 min (bands at 69 k-points) on 16 vCPUs (AMD EPYC), summing to 5.5 min.", "PBEsol DFPT Γ-point phonons, permittivity and Born charges with their ground state (40 atoms, 24 k-points, 64-point k-mesh for the field's response in a reduced basis, spin-polarised): 2.5 h on 16 vCPUs (AMD EPYC).", "PBEsol single point with Berry-phase polarisation, 8 runs (40 atoms, 3×3×3 k-mesh, spin-polarised): 4.3 to 8.1 min each on 16 vCPUs (AMD EPYC), summing to 42 min.", "Together these used 283 vCPU-hours."]}}